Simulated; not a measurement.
{"formula": "Zr3Fe8Al", "space_group": "R3m", "property": "plasma frequency and Fermi velocity", "method": {"name": "r²SCAN", "program": "The DFT code and BoltzTraP2 26.3.1", "known_error": "In our tests on 28 metals, its plasma frequencies missed the measured ones by 13% in the median and were mostly too high, most of all in the magnets Fe and FeSn, at 1.7 and 2.6 times the measured."}, "notes": ["BoltzTraP2 interpolated the bands from 826 irreducible k-points. The sums over the Fermi surface are at 300 K, without spin–orbit coupling. The plasma frequency is Drude's, unscreened. All electrons are taken to have one mean free path λ, which isn't calculated. Correlations that make electrons heavier are left out.", "These are the figures of the magnetic order that is given, and can change much with that order.", "The remaining notes are on the crystal's structure and ground state.", "r²SCAN puts the magnetic metals Cr, Fe and Co too low in energy beside many of their compounds, so one that has been made can seem unstable, most of all where that element is among its competing phases.", "r²SCAN can give a metal moments that are too large, or that the real one lacks, and can choose the wrong order."], "caution": "The crystal's structure or ground state is in some doubt; see the notes after the results.", "structure": {"cell": {"a": 4.952, "c": 24.259}, "sites": [["Zr", "3a", 0, 0, 0], ["Zr", "3a", 0, 0, 0.1276], ["Zr", "3a", 0, 0, 0.5064], ["Fe", "3a", 0, 0, 0.3146], ["Fe", "3a", 0, 0, 0.8149], ["Fe", "9b", 0.1672, 0.8328, 0.3973], ["Fe", "9b", 0.1673, 0.8327, 0.8994], ["Al", "3a", 0, 0, 0.6291]], "relaxed_in": "r²SCAN", "starting_structure": "a calculated one from the Materials Project"}, "values": {"plasma_frequency_eV": 2.64, "rms_fermi_velocity_1e5_m_per_s": 2.85, "resistivity_times_mean_free_path_1e-16_ohm_m2": 22.2, "lowest_plasma_frequency_eV": 2.44, "highest_plasma_frequency_eV": 2.73, "resistivity_times_mean_free_path_along_best_axis_1e-16_ohm_m2": 20.7, "resistivity_times_mean_free_path_along_worst_axis_1e-16_ohm_m2": 26.2, "spin_polarisation_of_current_percent": 29}, "ground_state": {"method": "r²SCAN", "program": "dft", "energy_above_hull_meV_per_atom": 13, "magnetic_order": "ferrimagnetic"}, "notes_on_the_results": {"notes": ["The plasma frequency is 2.73 eV in the ab plane and 2.44 along c, with a root mean square of 2.64.", "The resistivity times λ is 20.7 × 10⁻¹⁶ Ω m² in the ab plane and 26.2 along c, with a harmonic mean of 22.2.", "The mean plasma frequency is 2.11 eV for the majority spin and 1.58 eV for the minority spin, which add in squares. In these sums the two spins have 0.27 and 0.20 states per eV and atom, with root-mean-square velocities of 3.00 and 2.63 × 10⁵ m/s. With one relaxation time, the current's spin polarisation is 29%, in favour of the majority spin.", "The remaining notes are on the crystal's structure and ground state.", "Learned potentials relaxed some other structures of this formula and put them higher, and DFT didn't calculate them, so one may still be lower."]}, "run_times": {"this_property": ["r²SCAN single point with band energies, 8 runs (12 atoms, 512 k-points, spin-polarised): from 26 s (bands at 58 k-points) to 71 s (bands at 320 k-points) on 16 vCPUs (AMD EPYC), summing to 7.0 min.", "BoltzTraP2, band interpolation and Boltzmann transport, 4 runs (12 atoms, 15 bands): from 5 s (58 irreducible k-points) to 9 s (826 irreducible k-points) on 4 vCPUs (AMD EPYC), summing to 26 s.", "Together these used 1.9 vCPU-hours."]}}